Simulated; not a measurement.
{"formula": "Zr3Pd3In2Al", "space_group": "Amm2", "property": "electric field gradients and quadrupole couplings", "method": {"name": "r²SCAN", "program": "our DFT code", "known_error": "In our tests on 74 crystals, 83 quadrupole couplings of various elements lay typically 10% from the measured ones, and within 25% four times in five, though small ones can be far off."}, "notes": ["The gradients are for atoms at rest. Vzz is the tensor's principal value of largest size. A coupling is the size of eQVzz/h, for the isotope's tabulated quadrupole moment Q (Stone, IAEA, INDC(NDS)-0833, 2021). A site's number counts its element's sites in the structure's order.", "Spin–orbit coupling is left out, which can move the gradients at and beside In. In our tests it moved some heavy elements' by next to nothing, and Bi's in Bi₂Se₃ by over half."], "caution": "Some of these results are doubtful; see the notes after them.", "structure": {"cell": {"a": 3.605, "b": 12.89, "c": 7.318}, "sites": [["Zr", "2a", 0, 0, 0], ["Zr", "4d", 0, 0.1969, 0.3841], ["Pd", "2a", 0, 0, 0.569], ["Pd", "4e", 0.5, 0.1619, 0.0992], ["In", "4e", 0.5, 0.1323, 0.7224], ["Al", "2b", 0.5, 0, 0.3277]], "relaxed_in": "r²SCAN", "starting_structure": "a calculated one from the Open Quantum Materials Database"}, "values": {"sites": {"Zr1": {"Vzz_1e21_V_per_m2": 5.46, "asymmetry": 0.01, "isotope": "91Zr", "quadrupole_coupling_size_MHz": 23.2, "highest_NQR_line_MHz": 6.97}, "Zr2": {"Vzz_1e21_V_per_m2": 2.21, "asymmetry": 0.57, "isotope": "91Zr", "quadrupole_coupling_size_MHz": 9.4, "highest_NQR_line_MHz": 2.67}, "Pd1": {"Vzz_1e21_V_per_m2": 5.94, "asymmetry": 0.15, "isotope": "105Pd", "quadrupole_coupling_size_MHz": 94.7, "highest_NQR_line_MHz": 28.3}, "Pd2": {"Vzz_1e21_V_per_m2": 8.72, "asymmetry": 0.6, "isotope": "105Pd", "quadrupole_coupling_size_MHz": 139, "highest_NQR_line_MHz": 39.3}, "In": {"Vzz_1e21_V_per_m2": -5.98, "asymmetry": 0.96, "isotope": "115In", "quadrupole_coupling_size_MHz": 112, "highest_NQR_line_MHz": 17.2}, "Al": {"Vzz_1e21_V_per_m2": 0.54, "asymmetry": 0.64, "Vzz_axis": "along a", "isotope": "27Al", "quadrupole_coupling_size_MHz": 1.9, "highest_NQR_line_MHz": 0.534}}}, "ground_state": {"method": "r²SCAN", "program": "our DFT code", "energy_above_hull_meV_per_atom": 1, "magnetic_order": "none"}, "notes_on_the_results": {"notes": ["By Löwdin's projections, Al's p orbital along the axis of Vzz holds 0.80 electrons, and the two across it 0.85 each on average. These counts move charge from anions to cations, so they compare only between sites with like neighbours, and to about 0.03 electron. In our tests an imbalance of under 0.2 electron followed the gradient poorly.", "The gradient at Pd1 and Pd2 is what is left of large parts that cancel. In our repeats of gradients over 0.3 × 10²¹ V/m² that passed our other checks, our DFT code's and VASP's sizes differed by over a quarter at 3 of 36 sites of Pd and 12 of 55 of Pt.", "At Zr1, Zr2, Pd1, Pd2 and In, a coarser mesh of k-points may change the gradient by up to a quarter, or by 0.04 × 10²¹ V/m² where it is small.", "Where the asymmetry is near 1, Vzz's sign and axis say little."]}, "run_times": {"this_property": ["Our DFT code, r²SCAN single point with electric field gradients, 2 runs (9 atoms): 19 s (1,120 k-points) and 34 s (2,304 k-points) on 16 vCPUs (AMD EPYC).", "Our DFT code, r²SCAN single point (9 atoms, 540 k-points): 55 s on 4 vCPUs (AMD EPYC).", "Together these used 18 vCPU-minutes."]}}